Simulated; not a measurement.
{"formula": "MnNi6Zn5", "space_group": "Cmmm", "property": "magnetic ground state among collinear orders", "method": {"name": "r²SCAN", "program": "dft", "known_error": "On metals of V to Ni other than oxides and halides in our tests, it told rightly whether a magnet has a net moment or is an antiferromagnet in 82 of 96, made strong magnets' net moments 14% too large on average, and gave moments to 13 of 22 that have no magnetic order. Its competing phases and elements may have used any of our builds. Put on one zero, their energies agreed within 0.13 meV per atom in nine of ten, but about one magnetic run in fifty ended in another state."}, "notes": ["The moments are spins alone, and a site's is that within a sphere whose radius is about 0.4 of its atom's shortest bond.", "A label such as Ni1 counts that element's sites, in the structure's order.", "Plain r²SCAN's moments in the antiferromagnetic metals that we tested were about right where the measured ones are large, but 1 to 2 μB too high where those are about 2 μB or less. Plain r²SCAN also gives moments, small or large, to many metals that have no magnetic order."], "caution": "Some of these results are doubtful; see the notes after them.", "structure": {"cell": {"a": 3.82, "b": 11.463, "c": 6.391}, "sites": [["Mn", "2a", 0, 0, 0], ["Ni", "4l", 0, 0.5, 0.2515], ["Ni", "8n", 0, 0.1674, 0.2515], ["Zn", "2d", 0, 0, 0.5], ["Zn", "4i", 0, 0.3338, 0], ["Zn", "4j", 0, 0.3341, 0.5]], "relaxed_in": "r²SCAN", "starting_structure": "a calculated one from the Alexandria database"}, "values": {"magnetic_order": "antiferromagnetic", "kind_of_order_is_decided_in_this_method": true, "net_moment_μB_per_formula_unit": 0.0, "site_moments_μB": {"Mn": [3.66, -3.66], "Ni1": [0.29, -0.29], "Ni2": [0.16, -0.16]}, "list_of_orders": [{"order": "the ground state's order (spins opposed in none of the Mn–Mn pairs at 3.82 Å, none at 6.05 Å and all at 6.39 Å)", "energy_meV_per_magnetic_atom": -32}, {"order": "spins opposed in none of the Mn–Mn pairs at 3.82 Å, all at 6.05 Å and none at 6.39 Å", "energy_meV_per_magnetic_atom": -24}, {"order": "parallel spins", "energy_meV_per_magnetic_atom": 0}, {"order": "spins opposed in none of the Mn–Mn pairs at 3.82 Å, all at 6.05 Å and all at 6.39 Å", "energy_meV_per_magnetic_atom": 31}, {"order": "spins opposed in all of the Mn–Mn pairs at 3.82 Å, half at 6.05 Å and none at 6.39 Å", "energy_meV_per_magnetic_atom": 61}]}, "ground_state": {"method": "r²SCAN", "program": "dft", "energy_above_hull_meV_per_atom": 14}, "notes_on_the_results": {"notes": ["By their coarse meshes of k-points, the list's energies can be several meV off.", "Spins are parallel out to 6.04 Å, and opposed in all of the Mn–Mn pairs at 6.39 Å and in all at 7.45 Å. The spins form alternating (001) layers, 6.4 Å apart.", "This is the lowest state found from six collinear starts. The list's distances and energies, per Mn, are from rougher runs with fewer k-points, on the structure relaxed from parallel spins. With the two compared states relaxed and with the full k-points, this state lies 30 meV per Mn below parallel spins. The list leaves out further states, from +69 up."]}}